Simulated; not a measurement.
{"formula": "BaAgF6", "space_group": "P-1", "property": "electric field gradients and quadrupole couplings", "method": {"name": "r²SCAN", "program": "dft", "known_error": "In our tests on 74 crystals, none a known magnet or with a U, 83 quadrupole couplings lay typically 10% from the measured ones, but small ones can be far off, and in four salts with nearly degenerate d orbitals Fe's Mössbauer splittings were mostly 1.6 to 3 times too large."}, "notes": ["The gradients are for atoms at rest. Vzz is the tensor's principal value of largest size. A coupling is the size of eQVzz/h, for the isotope's tabulated quadrupole moment Q (Stone, IAEA, INDC(NDS)-0833, 2021). A site's number counts its element's sites in the structure's order.", "The gradients are those of the magnetic state, whose order, uneven filling of the orbitals or slight distortion can give a site a gradient or an asymmetry that the structure's symmetry forbids. Where it makes a site's atoms differ, the largest is given. An NQR line leaves out the hyperfine field of that order, which would split it.", "The remaining notes are on the crystal's structure and ground state.", "r²SCAN can choose the wrong magnetic order, or give one to a crystal that really has none."], "caution": "The crystal's structure or ground state is in some doubt; see the notes after the results.", "values": {"sites": {"Ag": {"Vzz_1e21_V_per_m2": -17.9, "asymmetry": 0.07}, "Ba": {"Vzz_1e21_V_per_m2": -7.33, "asymmetry": 0.5, "Vzz_axis": "at 25° to its shortest bond (to F)", "isotope": "137Ba", "quadrupole_coupling_size_MHz": 41.8, "highest_NQR_line_MHz": 21.8}, "F1": {"Vzz_1e21_V_per_m2": 24.1, "asymmetry": 0.14}, "F2": {"Vzz_1e21_V_per_m2": 24.1, "asymmetry": 0.14}, "F3": {"Vzz_1e21_V_per_m2": 16.2, "asymmetry": 0.19}}}, "structure": {"cell": {"a": 4.713, "b": 5.075, "c": 4.982, "alpha": 96.56, "beta": 98.29, "gamma": 98.62}, "sites": [["Ag", "1d", 0.5, 0, 0], ["Ba", "1g", 0, 0.5, 0.5], ["F", "2i", 0.1587, 0.7696, 0.0613], ["F", "2i", 0.269, 0.0593, 0.6672], ["F", "2i", 0.433, 0.3439, 0.2427]], "relaxed_in": "r²SCAN", "starting_structure": "a calculated one from the Alexandria database"}, "ground_state": {"method": "r²SCAN", "program": "dft", "energy_above_hull_meV_per_atom": 0, "magnetic_order": "antiferromagnetic"}, "notes_on_the_results": {"notes": ["The remaining notes are on the crystal's structure and ground state.", "Without a U, the gap in r²SCAN of a compound with moments on an open d shell can be several times too narrow."]}, "run_times": {"this_property": ["r²SCAN single point with electric field gradients (16 atoms, 180 k-points, spin-polarised): 36 s on 16 vCPUs (AMD EPYC)."]}}